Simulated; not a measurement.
{"property": "core-level binding energies and their shifts (XPS)", "surface": "Si(100)-(2×1), with one H on each dimer atom", "species": "H (hydrogen atom), adsorbed whole. It is bonded to 1 Si of the surface. Within the slab 1 Si–Si bond opened.", "structure_from": "r²SCAN+rVV10 in our DFT code relaxed it, after a search with a learned potential. It's the lowest structure found in which the adsorbate stays whole, and its reactions, which may lead lower, weren't searched for. In that functional it lies at -1.31 eV from the clean slab and the free adsorbate.", "series": ["Core levels after adsorption of single atoms on Si(100)-(2×1), with one H on each dimer atom, changing the element", "Core levels after adsorption of H on H-ended (100) faces, changing the semiconductor", "Core levels after adsorption of H on H-ended Si, changing the face", "Core levels after adsorption of H on the metals, nitrides and oxides that meet in selective deposition, changing the surface", "Core levels after adsorption of H on Si(100), changing how the surface is ended"], "slab": "The slab was cut from the bulk crystal, with 7 atomic layers and an H-capped back. The lowest 2 layers and their H are held. Here its cell has 56 Si and 25 H in all, on 1.18 nm², which makes 0.85 of the added species per nm². This is the flat monohydride, whereas a wafer that was last cleaned in HF is rougher and richer in H.", "definition": "A binding energy is the energy that takes one electron out of that atom's core shell, with the other electrons relaxed and the nuclei held, as in the main line of an X-ray photoelectron spectrum (XPS). It counts from the clean face's vacuum level, with the substrate's own lines held where they are on the clean face, as spectra are aligned in practice. A measured spectrum counts from the sample's Fermi level, and so lies several eV lower, so it's the distances between the lines here, the substrate's included, that compare with one. A shift is this line less the other, so that a positive one is a higher binding energy. Its initial-state part is the change in the depth of the shell's Kohn–Sham level without a hole, and its final-state part is the rest, which is negative where the hole is better screened. Satellites, multiplets and vibrations are left out.", "method": "Plane-wave PAW DFT in VASP 6.6.1, in r²SCAN, HSE06 and PBEsol, all on that one structure, with a cutoff of 450 eV, real-space projectors, Gaussian smearing of 0.05 eV, a shifted 2×2 mesh, and the Coulomb kernel cut off across the vacuum. The PAW files are Si_GW and H. Each energy is the difference of two self-consistent total energies, with and without the hole (ΔSCF). The hole is spherical and has no spin, and the rest of the core is frozen. The runs are spin-polarised, with the total moment held at 1 μB. The electron leaves the slab. Our own classical correction turns the thin slab, with a hole in every cell, into a thick solid with one hole. It treats the hole as a charge in a layered dielectric (after Komsa and Pasquarello, Phys. Rev. Lett. 110, 095505, 2013), whose permittivity is the slab's own answer to a field in r²SCAN. With a hole the bands' fillings are held, with few or no empty bands, so VASP's warnings of too few bands and of their order are expected. The energy is minimised until a step gains under 3 meV, or for at most 21 steps (twice, if those still gain over 30), in PBEsol from the ground state's orbitals, and then in each other functional from the last one's. That aims at the state which grows out of the ground state, though where the hole pulls an empty level down, electrons can drift into it. HSE06 took one point of that mesh, plus r²SCAN's change from there to the whole mesh. Charges are Bader's, from critic2, and count the hole's own. They're only a rough guide to a shift, since a hole makes its atom's basin swell, and the border between two atoms of one element moves easily. So a species' gain of Bader electrons overstates what the hole draws from the slab, most of all where its atom is bonded to the surface. A bond here is a distance within about 0.4 Å of the sum of two covalent radii.", "scale": "The calculation gives only differences, so each functional is made to match one measured line of each element, which no shift depends on: Si 2p3/2 at 107.1 eV in SiH4 gas (our estimate from the 107.3 eV that Ozaki et al., 2016 give for Si 2p, which we take for the doublet's centre).", "known_errors": "Our lab check was on bare and ended faces of Si, Ge, diamond and SiC, small organic molecules on Si and Ge, and bare III–V faces. r²SCAN missed 31 measured shifts between two lines of one element in one sample by 0.12 eV on average, or 25% of their mean size (HSE06 by 0.12 eV and PBEsol by 0.14 eV), and by 0.6 at most, and had the right sign in 24 of the 25 of 0.2 eV or more. It missed 6 distances between lines of unlike elements by 0.17 eV on average, or 0.06% (HSE06 by 0.16 eV and PBEsol by 0.24 eV), and by 0.3 at most. In a change of those from one species or surface to another it missed by 0.23 eV, or 25% of the changes' mean size. That met our own marks. It had no case like this one, with such a species on this sort of substrate, so these values' errors may be larger. On the molecules by which we chose the PAW files, r²SCAN's shifts differed on average from those of all-electron PySCF, whose whole core relaxes, by 0.18 eV for Si (7%; 6 molecules; 0.11 eV in the final-state part alone). In tests on a few insulators and semiconductors, a line moved by 0.03 eV on average and 0.16 at most with the holes twice as far apart, at the same coverage (21 holes, in PBEsol); by 0.03 eV on average and 0.10 at most with a thicker slab (9 holes, in PBEsol); by 0.01 eV on average and 0.08 at most with a finer k-mesh (15 holes, in PBEsol); by 0.03 eV on average and 0.13 at most with a cutoff of 600 eV and exact projectors (9 holes, in r²SCAN). No shift of a surface species from a free molecule was checked against measurements, and such a one also has the error of the face's vacuum level. The lines are for this coverage, and include the field of the species in the other cells. In three PBEsol tests outside metals, a quarter of the coverage moved a line by 0.14 to 0.37 eV, or 14 to 27% of the species' change to the vacuum level. A line also depends on its structure: bonds 0.02 Å shorter moved one molecule's Hf 4f by 0.22 eV.", "substrate": {"about": "Its own lines are of a hole on one atom near the clean slab's middle, which is only 4 Å under its outermost atoms, moved by their initial-state shifts to the mean of that element's atoms there.", "binding_energy_eV": {"Si 2p3/2": {"r²SCAN": 103.85, "HSE06": 103.91, "PBEsol": 103.99}}, "standard_deviation_of_those_atoms'_levels_in_r²SCAN_eV": {"Si": 0.17}, "electronic_permittivity_in_the_slab's_middle_in_r²SCAN": 11.6, "change_of_the_vacuum_level_from_the_clean_face's_in_r²SCAN_eV": 0.0}, "lines": [{"line": "Si 2p3/2", "atom": "Si1", "which_is": "surface Si bonded to 2 H and 2 Si", "atoms_like_it_with_itself": 1, "bond_lengths_ang": {"H": [1.49, 1.5], "Si": [2.35, 2.35]}, "height_over_the_clean_face's_outermost_heavy_atom_ang": 0.1, "binding_energy_eV": {"r²SCAN": 104.29, "HSE06": 104.32, "PBEsol": 104.32}, "shifts": [{"from": "the substrate's own line", "eV": {"r²SCAN": 0.44, "HSE06": 0.41, "PBEsol": 0.33}, "initial-state_part_in_r²SCAN_eV": -0.09, "final-state_part_in_r²SCAN_eV": 0.53}], "in_r²SCAN": {"bader_charge_without_and_with_the_hole_e": [1.17, 0.04], "correction_for_the_hole's_images_already_included_eV": 2.32}}, {"line": "Si 2p3/2", "atom": "Si2", "which_is": "surface Si bonded to H and 2 Si", "atoms_like_it_with_itself": 1, "bond_lengths_ang": {"H": [1.49], "Si": [2.32, 2.32]}, "height_over_the_clean_face's_outermost_heavy_atom_ang": 0.1, "doubt": "Its energy was slow to settle, probably as electrons drifted into a level that the hole pulls down. So every functional's value may include some or all of that transfer, and a measured line may be split, or lie higher. ", "binding_energy_eV": {"r²SCAN": 104.01, "HSE06": 104.17, "PBEsol": 103.98}, "shifts": [{"from": "the substrate's own line", "eV": {"r²SCAN": 0.16, "HSE06": 0.25, "PBEsol": -0.01}, "initial-state_part_in_r²SCAN_eV": 0.05, "final-state_part_in_r²SCAN_eV": 0.11}], "in_r²SCAN": {"bader_charge_without_and_with_the_hole_e": [0.57, -0.5], "moment_without_and_with_the_hole_muB": [0.26, 0.16], "correction_for_the_hole's_images_already_included_eV": 2.2}}], "agreement_of_the_functionals": {"shifts_whose_sign_they_agree_on": 1, "shifts_whose_sign_they_disagree_on": 0, "other_shifts_within_0.1_eV_of_zero_in_one_or_more": 1, "their_mean_span": "0.19 eV, or 63% of the shifts' mean size"}, "clean_face's_top_atoms'_binding_energies_in_r²SCAN_eV": ["Si bonded to H and 3 Si, 0.0 Å deep: 104.12", "Si bonded to 4 Si, 1.2 Å deep: 103.87"], "structure": {"about": "In Å, with z along the outward normal. The atoms with lines are numbered, and the rest of the species and the slab's nearest atoms follow.", "cell_ang": [[10.872, 0.0, 0.0], [0.0, 10.872, 0.0], [0.0, 0.0, 21.0]], "atoms": ["Si1 0.00 0.00 0.00", "Si2 -2.75 2.75 -0.07", "H -0.70 0.70 1.11", "H -3.50 3.50 0.98", "H 0.96 -0.96 0.62", "Si -4.11 1.36 -1.35", "Si -1.36 4.11 -1.35", "Si 1.25 1.47 -1.34", "Si -1.47 -1.25 -1.34"]}, "run_times": ["the ground state of a slab in VASP, in PBEsol and then r²SCAN, with its answer to a field (81 atoms): 694 s on 16 vCPUs (AMD EPYC).", "the ground state of a slab in VASP, in PBEsol and then r²SCAN and then HSE06 (81 atoms): 905 s on 16 vCPUs (Intel Xeon).", "a core hole of a slab in VASP, in PBEsol and then r²SCAN, 2 runs (81 atoms): 560 to 856 s each on 16 vCPUs (Intel Xeon).", "a core hole of a slab in VASP, in PBEsol and then r²SCAN and then HSE06, 2 runs (81 atoms): 436 to 605 s each on 16 vCPUs (AMD EPYC)."]}